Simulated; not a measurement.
{"formula": "Rb2K3PuO6", "space_group": "C2/m", "property": "relaxed structure and formation energy", "method": {"name": "r²SCAN", "program": "dft", "known_error": "On compounds of Pa to Cm in our tests, with or without rVV10, it missed over 50 measured formation enthalpies by 0.07 to 0.08 eV per atom and 147 volumes by 2.2% on average."}, "notes": ["A learned potential took the relaxation's first steps, and DFT finished it. No distortion of lower symmetry was looked for, except any that an order of spins or orbitals brings, so the crystal may be unstable against one.", "The values with spin–orbit coupling rest on a further run, with no atom moved and the spins started along c. All the others leave it out. With Pa to Cm we haven't tested the coupling's effect on the formation energy against measurement, and it can differ much between functionals and between programs.", "The hull is built from a list of measured and predicted phases of these elements, in the same method. Most of those were relaxed by a learned potential and then loosely by DFT, which in a few left the potential's cell as it was.", "In our tests the cohesive energies of Th to Cm missed by up to 1 eV per atom.", "The density takes Pu's mass number as 244.", "A label such as K1 counts that element's sites, in the structure's order.", "The formation energy is relative to bcc Rb, bcc K, distorted δ-Pu (not its usual form, antiferromagnetic in r²SCAN, unlike the real metal) and O₂ molecules.", "Our list of phases has no other structure of this formula, so none was compared.", "A partly filled 5f shell has several states in r²SCAN, and a calculation can end in one that is up to 0.1 eV per atom above the lowest, with another gap and another ranking of the magnetic orders.", "The moments on plutonium are the spins alone, without the orbital moment, which opposes the spin and is usually as large or larger. The real moments on plutonium, and their order, may be quite different, or they may vanish.", "Plutonium has no stable isotope, so this crystal is radioactive.", "With spin–orbit coupling a gap in r²SCAN is usually too narrow, so it needn't be nearer the real one than the gap without.", "r²SCAN can choose the wrong magnetic order, or give one to a crystal that really has none."], "caution": "Some of these results are doubtful; see the notes after them.", "structure": {"cell": {"a": 6.741, "b": 11.561, "c": 6.341, "beta": 111.76}, "sites": [["Rb", "4g", 0, 0.1668, 0], ["K", "2c", 0, 0, 0.5], ["K", "4h", 0, 0.3377, 0.5], ["Pu", "2b", 0, 0.5, 0], ["O", "4i", 0.322, 0, 0.1923], ["O", "8j", 0.1901, 0.3765, 0.2047]], "relaxed_in": "r²SCAN", "before_relaxation": {"source": "a calculated one from the Alexandria database", "space_group": "C2/m", "cell": {"a": 6.808, "b": 11.744, "c": 6.46, "beta": 111.67}, "sites": [["Rb", "4g", 0, 0.1677, 0], ["K", "2c", 0, 0, 0.5], ["K", "4h", 0, 0.3426, 0.5], ["Pu", "2b", 0, 0.5, 0], ["O", "4i", 0.3197, 0, 0.1893], ["O", "8j", 0.189, 0.3775, 0.2038]]}}, "values": {"formation_energy_eV_per_atom": -2.078, "energy_above_hull_meV_per_atom": 11, "cohesive_energy_eV_per_atom": 4.11, "band_gap_eV": 2.34, "gap_is_direct": false, "least_direct_gap_eV": 2.43, "density_g_per_cm3": 4.55, "volume_Å3_per_atom": 19.13, "magnetic_order": "ferromagnetic", "kind_of_order_is_decided_in_this_method": false, "net_moment_μB_per_formula_unit": 1.0, "formation_energy_with_spin_orbit_eV_per_atom": -2.131, "band_gap_with_spin_orbit_eV": 1.8, "dimensions_of_bonding": 3, "is_polar": false, "nearest_neighbours_Å": {"Pu–O": 2.0, "K–O": 2.65, "Rb–O": 2.82}, "neighbours": {"Rb": "6 O (4 at 2.82 and 2 at 2.88 Å)", "K1": "6 O (4 at 2.65 and 2 at 3.41 Å)", "K2": "6 O (2 at 2.65, 2 at 2.67 and 2 at 3.33 Å)", "Pu": "6 O (2 at 2.00 and 4 at 2.03 Å) [PuO₆ octahedron]", "O1": "1 Pu at 2.00 Å, 3 K (2 at 2.65 and 1 at 3.41 Å) and 2 Rb at 2.82 Å", "O2": "1 Pu at 2.03 Å, 3 K (1 at 2.65, 1 at 2.67 and 1 at 3.33 Å) and 2 Rb at 2.82 and 2.88 Å"}, "shortest_distances_of_other_pairs_Å": {"K–Pu": 3.67, "Rb–K": 3.67, "K–K": 3.75, "Rb–Pu": 3.85, "Rb–Rb": 3.86}, "lowest_mixture_of_other_formulas": [{"formula": "K5PuO6", "space_group": "C2/m", "share_of_atoms": 0.6, "formation_energy_eV_per_atom": -2.114, "structure_is_from": "Alexandria"}, {"formula": "Rb5PuO6", "space_group": "C2/m", "share_of_atoms": 0.4, "formation_energy_eV_per_atom": -2.052, "structure_is_from": "Alexandria"}], "energy_above_that_mixture_meV_per_atom": 11}, "notes_on_the_results": {"notes": ["The lowest orders that were compared lie within 1 meV per magnetic atom of each other, so in this method the crystal would order only below about 10 K, if at all, unless other pairs of spins couple more strongly.", "The magnetic order is undecided, since the lowest states are too close to rank with confidence.", "The band gap runs from the top of the valence bands at the zone-boundary point k = (0, 0, 0.5) in the minority spin to the bottom of the conduction bands at the zone-boundary point k = (0, 1, 0) in the other. The least direct gap within one spin lies at Γ. r²SCAN puts the filled 5f levels of plutonium too high and the empty ones too low, so the real gap may be much wider than r²SCAN's, as it was by 1.5 to 2 eV in our tests of three dioxides. Here k is in the reciprocal axes of the conventional cell."]}, "run_times": {"relaxation_and_ground_state": ["The learned potential PET-OMat, first guess at the structure, which DFT may not use (12 atoms): 8 s on 4 vCPUs (AMD EPYC).", "r²SCAN single point, 8 runs: from 10 s (12 atoms, 36 k-points, light settings) to 48 s (24 atoms, 20 k-points, spin-polarised, light settings) on 4 vCPUs (Intel Xeon), summing to 4.0 min.", "r²SCAN single point, 10 runs (spin-polarised): from 14 s (24 atoms, 18 k-points, light settings) to 54 s (24 atoms, 24 k-points, light settings) on 16 vCPUs (Intel Xeon), summing to 5.2 min.", "r²SCAN relaxation (12 atoms, 36 k-points, spin-polarised, 6 steps): 49 s on 16 vCPUs (Intel Xeon).", "r²SCAN single point with band energies, 2 runs (12 atoms, 180 k-points, spin-polarised): 24 s (bands at 98 k-points) and 25 s (bands at 28 k-points) on 16 vCPUs (Intel Xeon).", "r²SCAN single point with band energies (12 atoms, 3×3×3 k-mesh, bands at 13 k-points, spin-polarised): 26 s on 4 vCPUs (Intel Xeon).", "r²SCAN+SOC single point with band energies, 2 runs (12 atoms, 3×3×3 k-mesh): 52 s (bands at 13 k-points) and 4.5 min (with a search for the band edges over many further k-points) on 16 vCPUs (Intel Xeon).", "Together these used 3.6 vCPU-hours."]}}